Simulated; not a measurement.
{"formula": "Ag3WBr2Cl6", "space_group": "C2/m", "property": "magnetic ordering temperature, exchange couplings and magnons", "method": {"name": "r²SCAN linear response, with a classical Monte Carlo", "program": "The DFT code and UppASD 6.0.2"}, "notes": ["These values belong to the calculated collinear order, which may well not be the real one, and another order would have others.", "The spins are turned slightly, with all the electrons free to relax, and the energy is mapped on E = −Σ J e·e over pairs of unit vectors, so a positive J favours parallel spins.", "The response leaves out the U with which the crystal was relaxed.", "The Curie–Weiss temperature is much rougher than an ordering temperature, and can have the wrong sign where couplings compete.", "A coupling's neighbours are the number of such pairs that an atom of its first site has, on average.", "The values leave out spin–orbit coupling.", "The remaining notes are on the crystal's structure and ground state.", "The magnetic orders were compared without spin–orbit coupling, which is strong on W, and can change which is lowest.", "r²SCAN+U+rVV10 can choose the wrong magnetic order, or give one to a crystal that really has none."], "caution": "Some of these results are doubtful; see the notes after them.", "structure": {"cell": {"a": 13.966, "b": 7.353, "c": 5.79, "beta": 94.07}, "sites": [["Ag", "2a", 0, 0, 0], ["Ag", "4f", 0.25, 0.25, 0.5], ["W", "2d", 0, 0.5, 0.5], ["Br", "4i", 0.1773, 0, 0.2152], ["Cl", "4i", 0.3657, 0, 0.7389], ["Cl", "8j", 0.0775, 0.2714, 0.7326]], "relaxed_in": "r²SCAN+U+rVV10 (U = 3 eV on W)", "starting_structure": "a calculated one from the Alexandria database"}, "values": {"curie_temperature_K": 169, "mean_field_temperature_K": 214, "curie_weiss_temperature_K": 214, "model_keeps_the_order": true, "magnon_bandwidth_meV": 167, "spin_wave_stiffness_meV_Å2": 1080, "exchange_stiffness_pJ_per_m": 1.5, "mean_spins_with_what_they_induce_μB": {"W": 1.0}, "chief_couplings": [{"pair": "W–W", "distance_Å": 5.79, "neighbours": 2, "J_meV": 4.26}, {"pair": "W–W", "distance_Å": 7.35, "neighbours": 2, "J_meV": 4.16}, {"pair": "W–W", "distance_Å": 7.89, "neighbours": 4, "J_meV": 7.03}, {"pair": "W–W", "distance_Å": 9.36, "neighbours": 4, "J_meV": 1.27}, {"pair": "W–W", "distance_Å": 9.49, "neighbours": 4, "J_meV": 1.09}]}, "ground_state": {"method": "r²SCAN+U+rVV10", "program": "dft", "energy_above_hull_meV_per_atom": 16, "magnetic_order": "ferromagnetic"}, "notes_on_the_results": {"notes": ["An oxide or a halide without a gap is often a false metal, whose couplings can be far from the real crystal's.", "In this calculation it is a metal.", "All of one atom's couplings add up to: W +55.2 meV. The model fades them out between 12 and 24 Å, and each sum is of the faded ones, though the chief couplings are given whole.", "In the model this order is stable against every small turn, so no spiral, canting or other order lies lower.", "Moments this small change their size as they turn, which the model leaves out, so the temperatures may be wrong by a factor of two or more.", "The magnons are from linear spin-wave theory without anisotropy. Their stiffness is the geometric mean of three principal values that run from 630 to 1700 meV Å². The higher magnons would be broadened by the electrons' spin flips. The model holds these small moments at a fixed size, so its magnons may be far off.", "The response is on a k-mesh of 384 points, with a smearing of 0.1 eV.", "A metal's distant couplings converge slowly. In our test on 142 metals of up to 16 atoms, by the force theorem, a k-mesh 1.5 times as fine, with the couplings faded out by 36 Å, changed the mean-field temperature by a median 1%. It changed those stiffnesses and magnon speeds that we would give as values by a median 3%, and one in ten by over 14%, and it reversed the order's stability against small turns in 9 of the metals.", "The remaining notes are on the crystal's structure and ground state.", "The ground state's Fermi level lies about 0.5 eV below a gap of about 0.4 eV, with 1 hole between them for every 12 atoms.", "The crystal comes out as a metal with its U, which suits insulators: a U favours moments, and an order of charges or orbitals that would open a gap can be missed."]}, "run_times": {"this_property": ["r²SCAN single point (12 atoms, 48 k-points, spin-polarised, light settings): 57 s on 4 vCPUs (Intel Xeon).", "r²SCAN single point with exchange couplings (12 atoms, 384 k-points, spin-polarised): 3.0 min on 16 vCPUs (Intel Xeon).", "UppASD, classical Heisenberg Monte Carlo temperature scan with the model's ground state and spin waves (1 spin and 100 couplings per cell, supercells of some thousands of spins): 1.9 min on 2 vCPUs (AMD EPYC).", "Together these used 56 vCPU-minutes."]}}